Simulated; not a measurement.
{"formula": "BaB12H12", "space_group": "P31c", "property": "Seebeck coefficient against doping and temperature", "of": {"carriers": "holes"}, "method": {"name": "Boltzmann equation at a constant relaxation time, on r²SCAN's bands with spin–orbit coupling", "program": "The DFT code and BoltzTraP2 26.3.1", "known_error": "In our only tests with gaps over 1 eV in r²SCAN, on three oxides and TiCoSb, whose gaps reach 2.2 eV, it fell short of all 14 measured coefficients, typically by a third. Our checks add no k-points between the lines that a note describes, so a value can occasionally be off by several times what they show, above all where many bands cross near an edge, as in a supercell."}, "notes": ["Each mass is that of one parabolic band with as many holes and the same conductivity or Seebeck coefficient.", "The values without an axis are for grains of all orientations side by side.", "While one sign of carrier conducts, the coefficient depends on how the relaxation time changes with energy, and not on its length. The second set of values has scattering in proportion to the density of states, which in doped crystals missed measurements by more, nearly always falling short, and sometimes had the wrong sign.", "Doping only moves the Fermi level in the static crystal's bands, which is crude at 10²¹ per cm³. Phonon drag and polarons are left out, and whether the crystal can be so doped or so heated isn't calculated.", "The remaining notes are on the crystal's structure and ground state.", "The gap in r²SCAN is typically 20 to 30% too narrow, by our tests."], "caution": "Some of these results are doubtful; see the notes after them.", "structure": {"cell": {"a": 7.292, "c": 11.776}, "sites": [["Ba", "2b", "1/3", "2/3", -0.0003], ["B", "6c", 0.0848, 0.4711, 0.3477], ["B", "6c", 0.1365, 0.7194, 0.4023], ["B", "6c", 0.1797, 0.5448, 0.4887], ["B", "6c", 0.2121, 0.6998, 0.2613], ["H", "6c", 0.0016, 0.7596, 0.9223], ["H", "6c", 0.0739, 0.4586, 0.5706], ["H", "6c", 0.0902, 0.4223, 0.8249], ["H", "6c", 0.1243, 0.7243, 0.1816]], "relaxed_in": "r²SCAN", "starting_structure": "a calculated one from the Materials Project"}, "values": {"net_doping_per_cm3": [1e+18, 1e+19, 1e+20, 1e+21], "seebeck_coefficient_microvolt_per_K": {"300 K": [805, 607, 408, 210], "600 K": [856, 658, 459, 260], "900 K": [893, 695, 496, 298]}, "seebeck_coefficient_with_scattering_by_density_of_states_microvolt_per_K": {"300 K": [784, 586, 388, 195], "600 K": [852, 653, 455, 257], "900 K": [895, 696, 498, 301]}, "seebeck_coefficient_by_axis_microvolt_per_K": {"a": {"300 K": [807, 608, 410, 211], "600 K": [859, 660, 462, 263], "900 K": [900, 702, 504, 306]}, "c": {"300 K": [null, null, null, null], "600 K": [null, null, null, null], "900 K": [null, null, null, null]}}, "conductivity_over_relaxation_time_1e18_per_ohm_m_s": {"300 K": [0.0027, 0.027, 0.27, 2.4], "600 K": [0.0015, 0.015, 0.15, null], "900 K": [null, null, null, null]}, "conductivity_over_relaxation_time_by_axis_1e18_per_ohm_m_s": {"a": {"300 K": [0.0025, 0.025, 0.25, 2.3], "600 K": [0.0014, 0.014, 0.14, 1.4], "900 K": [0.0011, 0.011, 0.11, 1.0]}, "c": {"300 K": [null, null, null, null], "600 K": [null, null, null, null], "900 K": [null, null, null, null]}}, "fermi_level_below_the_valence_band_top_eV": {"300 K": [-0.2, -0.14, -0.08, -0.01], "600 K": [-0.44, -0.32, -0.2, -0.08], "900 K": [-0.7, -0.52, -0.34, -0.16]}, "conductivity_mass_in_electron_masses": {"300 K": [11, 11, 11, 12], "600 K": [18, 18, 19, null], "900 K": [null, null, null, null]}, "seebeck_mass_in_electron_masses": {"300 K": [11, 11, 11, 10], "600 K": [8.3, 8.3, 8.2, 8.0], "900 K": [7.4, 7.4, 7.4, 7.2]}, "highest_power_factor_over_relaxation_time_1e10_W_per_m_K2_s": {"300 K": 11, "600 K": null, "900 K": null}, "doping_at_that_power_factor_per_cm3": {"300 K": 1e+21, "600 K": null, "900 K": null}, "seebeck_coefficient_at_that_power_factor_microvolt_per_K": {"300 K": 210, "600 K": null, "900 K": null}, "gap_of_these_bands_eV": 6.26}, "ground_state": {"method": "r²SCAN", "program": "dft", "energy_above_hull_meV_per_atom": 0, "magnetic_order": "none"}, "notes_on_the_results": {"notes": ["The holes are so heavy that they may hop rather than move in bands, which the calculation assumes.", "The bands have a gap of 6.26 eV, against a gap of 6.26 eV without spin–orbit coupling.", "Within 0.3 eV of their top, the valence bands have maxima at a point near k = (0.67, −0.33, 0.47) (2 valleys), at a point near k = (0.37, −0.18, 0.08) (one valley, 0.03 eV lower), at a point near k = (0.67, −0.33, 0.33) (2 valleys, 0.03 eV lower), at a point near k = (0.2, 0.2, 0.47) (6 valleys, in one spin–orbit branch, 0.04 eV lower) and further off at other points. Here k is in the reciprocal axes of the conventional cell. Valleys with a barrier of under 15 meV between them count as one. Where the coupling parts the spins, a valley that is named for a point may lie beside it. Where two bands cross, the interpolation can make the crossing look like a valley.", "The sums count the calculated bands' states within 1.2 eV of the band edges, with BoltzTraP2's limit on the Fermi function's argument (fd._FD_XMAX) set to 60. For the second set, our script finds the mean squared velocity at each energy in bins of 0.005 meV, on up to eight randomly shifted k-meshes.", "BoltzTraP2 interpolated the bands from 98 k-points that symmetry leaves distinct, and misses further points near the edges by about 3 meV. The crystal's lattice planes lie up to 11.8 Å apart, so each k-point near a band edge was put on a line of 12 across the zone, at right angles to those planes. As a check, the sums were repeated with lines of half as many, and with a Fourier series that is smoother from one line to the next, each time with other random shifts. That changes the given tables of Seebeck coefficients and conductivities by 5% or less, with a coefficient's size taken as at least 86 μV/K and at most 500. Any that it changes by over 5%, or doesn't give, is null, as is an axis's coefficient wherever its conductivity is. So is any mass or power factor that rests on one, or itself changes by over 10%, or whose best doping isn't settled.", "The highest power factor is sought among the dopings of 10¹⁷ to 10²¹ per cm³ that give the coefficient the carriers' own sign, and leave the Fermi level within 0.5 eV of the gap. At 300 K it is still rising at one of those limits."]}, "run_times": {"this_property": ["r²SCAN+SOC single point with band energies, 2 runs (50 atoms, 32 k-points): 33 s (bands at 16 k-points) and 1.8 min (bands at 45 k-points) on 16 vCPUs (Intel Xeon).", "r²SCAN+SOC single point with band energies (50 atoms, 32 k-points, bands at 79 k-points): 98 s on 16 vCPUs (Intel Xeon).", "BoltzTraP2, band interpolation and Boltzmann transport, 3 runs (50 atoms, 58 bands): from 41 s to 42 s (both of those: 98 irreducible k-points) on 4 vCPUs (AMD EPYC), summing to 2.1 min.", "BoltzTraP2, band interpolation and search for valleys (50 atoms, 58 bands, 25 irreducible k-points): 2 s on 4 vCPUs (AMD EPYC).", "Together these used 72 vCPU-minutes."]}}